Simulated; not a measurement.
{"property": "binding energies and charge levels of a defect pair", "host": "monoclinic HfO₂", "formula": "HfO2", "space_group": "P2_1/c", "defect": "Mg on a site of Hf next to S on a site of O", "symbol": "Mg_Hf–S_O", "method": "The defects' values and the gaps are calculated by DFT, and not measured. The main ones are the hybrid HSE06's, with PBE0's and r²SCAN's beside them where those were obtained. The program is the DFT code, a plane-wave PAW code, at 420 eV, with one mean-value k-point in each supercell. In every functional the cell is held at r²SCAN's lattice, and the host's sites and the distances between them are r²SCAN's. At each charge r²SCAN relaxed many starts in the small cell (sites, bonds made or broken, spins and random moves), and the best of those in the main cell. HSE06 then relaxed the best few at the charges that might be stable, with further starts where a carrier might settle on one atom. PBE0, whose gap is wider, relaxed HSE06's lowest states again. Charged cells have Kumagai and Oba's correction (Phys. Rev. B 89, 195205), by our own code, with the static permittivity. Band edges are the perfect crystal's in the same functional, a hybrid's from a coarse mesh plus r²SCAN's change to a fine one, and they aren't shifted to the measured gap. As a check of the size, r²SCAN's lowest structures were relaxed again in the large cell. There is no spin–orbit coupling, dispersion term or vibrational energy. Each run's spin is collinear and fixed. Open shells with no net spin were tried only on dangling bonds in a covalent crystal, or where some moments had turned over by themselves. Holes on separate anions were mostly tried only with parallel spins, so their net spin is undecided.", "known_error": "Against 60 measured levels of pairs, most of them in Si and none a deep one in an oxide, this method's HSE06 missed by 0.09 eV on average and by at most 0.42, so close levels or spins may be in the wrong order, and 14 of the 60 came out metastable or at or beyond a band's edge. Against 18 measured binding energies HSE06 missed by 0.21 eV on average and by at most 0.74, nearly always binding too strongly. Other functionals' values weren't checked against measurements. Levels in wide-gap oxides and nitrides are probably less sure, since they move with the share of exact exchange. The large cell moved about 95% of r²SCAN's levels and bindings by 0.09 eV or less, though it tends to move a layered host's further. Searching 61 defects again, with three times the random moves, found a lower state in HSE06 for 5 of them, by 0.2 to 0.5 eV, and at 7 of 183 stable charges.", "definitions": "The two parts are nearest neighbours of their kinds of site, and an interstitial lies beside its partner or on an atom beside it. A binding energy is the separate parts' energy less the pair's, so it's positive where they attract. At a fixed charge the parts share it in the cheapest way that their counted states allow, which may leave a hole (h⁺) or an electron (e⁻) to the crystal. At a given Fermi level each has its own stable charge, and electrons come and go at that level. A neutral defect is the lowest of its neutral state and its charged ones with their carriers given to the crystal, at the band's edge or self-trapped. Each charge has the lowest sites, shape and spin that were found for it, so a level may join states on unlike sites. Levels are thermodynamic. Stable charges, structures and unlabelled values are HSE06's. A level at or just beyond an edge is of a localised state, and may lie inside the real gap, above all where HSE06's is too narrow. Another functional's values are for the same charges, from its own valence band, and may lie outside its own gap. They're left out where no such state was obtained in it, or its lowest isn't counted. A state isn't counted if a carrier has over 30% of its weight spread on the far half of the atoms, so shallow, hydrogen-like levels are missing, and such a donor or acceptor shows as charged across the gap. Nor is one in which the host breaks down at an extreme charge, by joining its anions with more holes than the parts bring or by further atoms leaving their sites, though most that have a milder charge's shape do count, as do most pairs with v_O at +2. Such states weren't searched in full. A state's energy is its cell's less the perfect cell's, with its electrons exchanged at the valence band's top and no reservoir for its atoms. Its nearest atoms are in Å from its middle. An atom's moment is the spin in its share of the cell, which can be a neighbour's dangling bond's. A small v is a vacancy.", "notes_with_values_in_HSE06_unless_they_name_another_method": ["Some of these results are doubtful; see the notes after them."], "band_gap_eV": {"HSE06": 5.69, "PBE0": 6.45, "r2SCAN": 4.59}, "binding_energies": {"at_fixed_charge": [{"reaction": "Mg_Hf(0) + S_O(+6) → Mg_Hf–S_O(+6)", "doubt": "Undecided, since in HSE06 it would move by -1.4 eV with the rearranged states that aren't counted.", "binding_eV": {"HSE06": 3.59, "PBE0": 3.6, "r2SCAN": 3.51, "r2SCAN_in_the_large_cell": 3.38}}, {"reaction": "Mg_Hf(0) + S_O(+4) → Mg_Hf–S_O(+4)", "doubt": "Undecided, since in HSE06 it would move by -0.8 eV with the rearranged states that aren't counted.", "binding_eV": {"HSE06": 4.25, "PBE0": 4.26, "r2SCAN": 4.2, "r2SCAN_in_the_large_cell": 4.07}}, {"reaction": "Mg_Hf(-2) + S_O(+4) → Mg_Hf–S_O(+2)", "binding_eV": {"HSE06": 4.22, "PBE0": 4.24, "r2SCAN": 4.09, "r2SCAN_in_the_large_cell": 4.02}}, {"reaction": "Mg_Hf(-2) + S_O(+2) → Mg_Hf–S_O(0)", "binding_eV": {"HSE06": 2.09, "PBE0": 2.09, "r2SCAN": 2.0, "r2SCAN_in_the_large_cell": 1.99}}, {"reaction": "Mg_Hf(-2) + S_O(0) → Mg_Hf–S_O(-2)", "binding_eV": {"HSE06": 0.94, "PBE0": 0.95, "r2SCAN": 0.92, "r2SCAN_in_the_large_cell": 0.92}}], "by_fermi_level_in_HSE06": [{"fermi_level": "the host's own trapped hole's", "reaction": "Mg_Hf(+2) + S_O(+8) + 4 e⁻ → Mg_Hf–S_O(+6)", "doubt": "Undecided, since in HSE06 it would move by -1.7 eV with the rearranged states that aren't counted.", "binding_eV": {"HSE06": 2.42}}, {"fermi_level": "mid-gap", "reaction": "Mg_Hf(-2) + S_O(0) → Mg_Hf–S_O(-2)", "binding_eV": {"HSE06": 0.94}}, {"fermi_level": "the conduction band's bottom", "reaction": "Mg_Hf(-2) + S_O(-1) → Mg_Hf–S_O(-2) + e⁻", "binding_eV": {"HSE06": 0.82}}], "between_neutral_defects_in_HSE06": {"binding_eV": {"HSE06": 3.49}, "with_their_carriers_in_the_crystal": []}}, "stable_charges_in_HSE06": [6, 4, 2, 0, -2], "charge_transition_levels": [{"transition": "(+6/+4)", "above_valence_band_eV": {"HSE06": 0.69, "PBE0": 1.07, "r2SCAN": -0.13, "r2SCAN_in_the_large_cell": -0.11}, "below_conduction_band_in_HSE06_eV": 5.0}, {"transition": "(+4/+2)", "above_valence_band_eV": {"HSE06": 1.33, "PBE0": 1.71, "r2SCAN": 0.53, "r2SCAN_in_the_large_cell": 0.5}, "below_conduction_band_in_HSE06_eV": 4.35}, {"transition": "(+2/0)", "above_valence_band_eV": {"HSE06": 2.53, "PBE0": 2.92, "r2SCAN": 1.71, "r2SCAN_in_the_large_cell": 1.71}, "below_conduction_band_in_HSE06_eV": 3.16}, {"transition": "(0/-2)", "above_valence_band_eV": {"HSE06": 2.6, "PBE0": 2.98, "r2SCAN": 1.77, "r2SCAN_in_the_large_cell": 1.77}, "below_conduction_band_in_HSE06_eV": 3.09}], "levels_of_metastable_charges_between": [{"transition": "(+6/+5)", "above_valence_band_eV": {"HSE06": 2.96}, "below_conduction_band_in_HSE06_eV": 2.73}, {"transition": "(+4/+3)", "above_valence_band_eV": {"HSE06": 2.1, "r2SCAN": 1.1}, "below_conduction_band_in_HSE06_eV": 3.59}, {"transition": "(+3/+2)", "above_valence_band_eV": {"HSE06": 0.57, "r2SCAN": -0.04}, "below_conduction_band_in_HSE06_eV": 5.12}, {"transition": "(+2/+1)", "above_valence_band_eV": {"HSE06": 3.44, "r2SCAN": 2.45}, "below_conduction_band_in_HSE06_eV": 2.24}, {"transition": "(+1/0)", "above_valence_band_eV": {"HSE06": 1.62, "r2SCAN": 0.98}, "below_conduction_band_in_HSE06_eV": 4.07}, {"transition": "(0/-1)", "above_valence_band_eV": {"HSE06": 3.11, "r2SCAN": 2.17}, "below_conduction_band_in_HSE06_eV": 2.57}, {"transition": "(-1/-2)", "above_valence_band_eV": {"HSE06": 2.08, "r2SCAN": 1.38}, "below_conduction_band_in_HSE06_eV": 3.61}], "parts_alone": {"Mg_Hf": {"stable_charges_in_HSE06": [2, 1, 0, -2], "charge_transition_levels": [{"transition": "(+2/+1)", "above_valence_band_eV": {"HSE06": 0.16, "PBE0": 0.54}, "below_conduction_band_in_HSE06_eV": 5.53}, {"transition": "(+1/0)", "above_valence_band_eV": {"HSE06": 0.61, "PBE0": 0.99}, "below_conduction_band_in_HSE06_eV": 5.08}, {"transition": "(0/-2)", "above_valence_band_eV": {"HSE06": 1.32, "PBE0": 1.7, "r2SCAN": 0.48, "r2SCAN_in_the_large_cell": 0.48}, "below_conduction_band_in_HSE06_eV": 4.37}], "levels_of_metastable_charges_between": [{"transition": "(0/-1)", "above_valence_band_eV": {"HSE06": 1.61, "PBE0": 1.99, "r2SCAN": 0.58, "r2SCAN_in_the_large_cell": 0.6}, "below_conduction_band_in_HSE06_eV": 4.08}, {"transition": "(-1/-2)", "above_valence_band_eV": {"HSE06": 1.03, "PBE0": 1.42, "r2SCAN": 0.37, "r2SCAN_in_the_large_cell": 0.36}, "below_conduction_band_in_HSE06_eV": 4.66}]}, "S_O": {"stable_charges_in_HSE06": [8, 6, 4, 2, 0, -1], "charge_transition_levels": [{"transition": "(+8/+6)", "above_valence_band_eV": {"HSE06": 0.42, "PBE0": 0.8, "r2SCAN": -0.34, "r2SCAN_in_the_large_cell": -0.28}, "below_conduction_band_in_HSE06_eV": 5.27}, {"transition": "(+6/+4)", "above_valence_band_eV": {"HSE06": 1.02, "PBE0": 1.39, "r2SCAN": 0.22, "r2SCAN_in_the_large_cell": 0.23}, "below_conduction_band_in_HSE06_eV": 4.67}, {"transition": "(+4/+2)", "above_valence_band_eV": {"HSE06": 1.46, "PBE0": 1.84, "r2SCAN": 0.67, "r2SCAN_in_the_large_cell": 0.69}, "below_conduction_band_in_HSE06_eV": 4.22}, {"transition": "(+2/0)", "above_valence_band_eV": {"HSE06": 2.02, "PBE0": 2.41, "r2SCAN": 1.23, "r2SCAN_in_the_large_cell": 1.24}, "below_conduction_band_in_HSE06_eV": 3.66}, {"transition": "(0/-1)", "above_valence_band_eV": {"HSE06": 5.57, "PBE0": 5.98, "r2SCAN": 4.71}, "below_conduction_band_in_HSE06_eV": 0.12}], "levels_of_metastable_charges_between": [{"transition": "(+8/+7)", "above_valence_band_eV": {"HSE06": 1.33, "r2SCAN": 0.43}, "below_conduction_band_in_HSE06_eV": 4.35}, {"transition": "(+6/+5)", "above_valence_band_eV": {"HSE06": 1.72, "r2SCAN": 0.73}, "below_conduction_band_in_HSE06_eV": 3.97}, {"transition": "(+5/+4)", "above_valence_band_eV": {"HSE06": 0.32, "r2SCAN": -0.29}, "below_conduction_band_in_HSE06_eV": 5.37}, {"transition": "(+4/+3)", "above_valence_band_eV": {"HSE06": 2.04, "PBE0": 2.42, "r2SCAN": 1.09, "r2SCAN_in_the_large_cell": 1.15}, "below_conduction_band_in_HSE06_eV": 3.64}, {"transition": "(+3/+2)", "above_valence_band_eV": {"HSE06": 0.88, "PBE0": 1.25, "r2SCAN": 0.25, "r2SCAN_in_the_large_cell": 0.24}, "below_conduction_band_in_HSE06_eV": 4.8}, {"transition": "(+2/+1)", "above_valence_band_eV": {"HSE06": 2.51, "PBE0": 2.9, "r2SCAN": 1.58, "r2SCAN_in_the_large_cell": 1.61}, "below_conduction_band_in_HSE06_eV": 3.18}, {"transition": "(+1/0)", "above_valence_band_eV": {"HSE06": 1.54, "PBE0": 1.92, "r2SCAN": 0.88, "r2SCAN_in_the_large_cell": 0.87}, "below_conduction_band_in_HSE06_eV": 4.15}]}}, "states": [{"method": "HSE06", "charge": 6, "stable_for_fermi_levels_eV": [0.0, 0.69], "net_spin_μB": 0, "structure": "One S lies between the sites, with 4 O at 1.45 to 1.49 Å, 2 Hf at 2.62 to 2.96 Å and 1 Mg at 2.80 Å. One Mg lies between the sites, with 5 O at 1.90 to 2.09 Å and 1 S at 2.80 Å. A 7-fold site of Hf is empty, 1.89 Å from the S and 1.32 Å from the Mg. A 3-fold site of O is empty, 3.28 Å from the S and 2.97 Å from the Mg. The two empty sites are 2.04 Å apart. Those two atoms are 2.80 Å apart. Of the host's other atoms, these have drawn together: Hf–O from 3.57 to 2.41 Å.", "energy_eV": {"HSE06": 13459.782}, "of_which_Kumagai_Oba_correction_eV": 2.217, "nearest_atoms": ["S 0.61 -1.04 1.33", "Mg -1.45 -0.23 -0.39", "O 1.41 -1.06 0.12", "O 0.73 0.30 1.90", "O -0.77 -1.50 1.13", "O 1.21 -1.96 2.33", "O -1.23 1.02 -1.79", "O -1.72 1.06 1.02", "O -0.97 -1.66 -1.60", "O -3.18 -1.16 0.21", "Hf 2.94 2.58 -0.58", "Hf 0.19 2.09 -2.86", "O 1.95 3.02 -2.33", "Hf 3.01 -0.38 2.15", "O 1.53 3.84 0.18", "O 1.40 0.54 -3.39", "O 3.31 1.04 0.75", "Hf -2.49 -2.90 -0.74", "Hf -1.93 -0.58 -3.24", "Hf -2.36 2.55 -0.54", "O -0.78 3.60 -1.54", "Hf -0.75 -3.33 2.62", "O 3.81 0.96 -1.78", "Hf -2.94 -0.46 2.20"], "next_state_found": {"method": "HSE06", "higher_by_eV": {"HSE06": 0.19}, "net_spin_μB": 0, "structure": "One Mg lies 0.66 Å from a 7-fold site of Hf, with 5 O at 1.90 to 2.40 Å and 1 S at 2.52 Å. One S lies between the sites, with 4 O at 1.46 to 1.47 Å, 1 Mg at 2.52 Å and 3 Hf at 2.95 to 3.06 Å. A 3-fold site of O is empty, 1.82 Å from the Mg and 3.46 Å from the S. Those two atoms are 2.52 Å apart. Of the host's other atoms, these have drawn apart: Hf–O from 2.14 to 2.87 Å and O–Hf from 2.16 to 2.85 Å."}}, {"method": "HSE06", "charge": 5, "stable_for_fermi_levels_eV": null, "net_spin_μB": 1, "structure": "One Mg lies 0.90 Å from a 7-fold site of Hf, with 4 O at 1.96 to 2.14 Å and 1 S at 2.70 Å. One S lies between the sites, with 4 O at 1.46 to 1.48 Å, 1 Mg at 2.70 Å and 3 Hf at 2.98 to 3.08 Å. A 3-fold site of O is empty, 1.43 Å from the Mg and 3.46 Å from the S. Those two atoms are 2.70 Å apart. Of the host's other atoms, these have drawn apart: Hf–O from 2.14 to 2.86 Å. Its largest moments, in μB, are 0.29 on Mg, 0.24 on Hf and 0.15 on Hf.", "energy_eV": {"HSE06": 13462.737}, "of_which_Kumagai_Oba_correction_eV": 1.568}, {"method": "HSE06", "charge": 4, "stable_for_fermi_levels_eV": [0.69, 1.33], "net_spin_μB": 0, "structure": "One Mg lies 0.75 Å from a 7-fold site of Hf, with 5 O at 1.94 to 2.05 Å and 1 S at 2.80 Å. One S lies between the sites, with 3 O at 1.51 to 1.58 Å, 4 Hf at 2.79 to 3.18 Å and 1 Mg at 2.80 Å. A 3-fold site of O is empty, 2.59 Å from the Mg and 2.56 Å from the S. Those two atoms are 2.80 Å apart. Of the host's other atoms, these have drawn apart: Hf–O from 2.04 to 3.26 Å.", "energy_eV": {"HSE06": 13461.156}, "of_which_Kumagai_Oba_correction_eV": 0.858, "nearest_atoms": ["Mg -1.41 -0.41 -0.59", "S 1.35 0.01 -0.79", "O 0.57 1.24 -1.17", "O 0.46 -0.67 0.22", "O 2.39 0.69 0.20", "O -2.14 0.92 0.61", "O -1.41 -1.78 -1.97", "O -1.88 -1.88 0.73", "O -1.83 0.83 -2.16", "Hf -1.27 2.05 2.16", "Hf 1.89 -0.80 1.93", "O -0.24 1.00 3.67", "O 3.29 0.89 -2.16", "O 0.60 2.89 2.27", "O -4.00 -1.24 -0.28", "O 0.54 -2.10 2.43", "Hf 2.34 2.61 -1.07", "O 3.07 -1.81 0.62", "Hf -2.94 -2.89 -0.95", "O 2.49 0.78 3.02", "O 1.46 -2.18 -2.80"], "next_state_found": {"method": "HSE06", "higher_by_eV": {"HSE06": 0.27}, "net_spin_μB": 0, "structure": "One O lies between the sites, with 1 S at 1.51 Å, 1 Mg at 2.05 Å, 1 Hf at 2.21 Å and 5 O at 2.33 to 2.81 Å. One Mg lies 0.76 Å from a 7-fold site of Hf, with 5 O at 1.91 to 2.05 Å and 1 S at 2.68 Å. One S lies between the sites, with 3 O at 1.49 to 1.54 Å, 1 Mg at 2.68 Å and 3 Hf at 2.76 to 2.85 Å. A 3-fold site of O is empty, 1.24 Å from the O, 2.64 Å from the Mg and 1.38 Å from the S. A 3-fold site of O is empty, 1.38 Å from the O, 2.62 Å from the Mg and 2.52 Å from the S. The two empty sites are 2.57 Å apart. Of the host's other atoms, these have drawn apart: O–Hf from 2.16 to 3.07 Å."}}, {"method": "HSE06", "charge": 3, "stable_for_fermi_levels_eV": null, "net_spin_μB": 1, "structure": "One Mg lies between the sites, with 5 O at 1.92 to 2.06 Å, 1 S at 2.47 Å and 2 Hf at 2.72 to 2.81 Å. One S lies between the sites, with 2 O at 1.49 to 1.52 Å, 1 Mg at 2.47 Å and 2 Hf at 2.80 to 3.30 Å. A 7-fold site of Hf is empty, 1.42 Å from the Mg and 1.05 Å from the S. A 3-fold site of O is empty, 3.29 Å from the Mg and 1.45 Å from the S. The two empty sites are 2.05 Å apart. Those two atoms are 2.47 Å apart. Its largest moments, in μB, are 0.50 on S, 0.15 on O and 0.15 on O.", "energy_eV": {"HSE06": 13463.253}, "of_which_Kumagai_Oba_correction_eV": 0.422}, {"method": "HSE06", "charge": 2, "stable_for_fermi_levels_eV": [1.33, 2.53], "net_spin_μB": 0, "structure": "One Mg lies between the sites, with 5 O at 1.94 to 2.18 Å, 1 S at 2.34 Å and 2 Hf at 2.75 to 2.84 Å. One S lies between the sites, with 2 O at 1.56 to 1.60 Å, 1 Mg at 2.34 Å and 2 Hf at 2.64 to 3.30 Å. A 7-fold site of Hf is empty, 1.27 Å from the Mg and 1.07 Å from the S. A 3-fold site of O is empty, 3.14 Å from the Mg and 1.41 Å from the S. The two empty sites are 2.05 Å apart. Those two atoms are 2.34 Å apart.", "energy_eV": {"HSE06": 13463.823}, "of_which_Kumagai_Oba_correction_eV": 0.089, "nearest_atoms": ["Mg -1.62 0.11 -0.27", "S 0.65 0.42 0.18", "O 0.99 1.64 -0.73", "O 0.53 1.02 1.66", "O -2.05 1.50 1.01", "O -1.18 -1.28 -1.58", "O -1.58 1.38 -1.78", "O -1.58 -1.34 1.16", "O -3.63 -0.67 0.08", "Hf 2.62 -2.46 -0.62", "Hf 2.24 -0.14 2.21", "O 3.47 -1.30 1.02", "O 1.70 -1.52 -2.24", "O 0.92 -1.58 2.71", "O 0.78 -3.29 -0.72", "Hf -2.64 -2.44 -0.55", "O 3.19 1.42 0.90", "Hf -3.06 -0.16 2.17", "Hf -2.18 -0.19 -3.18", "Hf -2.60 2.92 -0.51"], "next_state_found": {"method": "HSE06", "higher_by_eV": {"HSE06": 0.39}, "net_spin_μB": 0, "structure": "One Mg lies between the sites, with 5 O at 1.94 to 2.39 Å, 1 S at 2.36 Å and 1 Hf at 2.82 Å. One S lies between the sites, with 2 O at 1.56 to 1.59 Å, 1 Mg at 2.36 Å and 3 Hf at 2.80 to 3.31 Å. A 7-fold site of Hf is empty, 1.06 Å from the Mg and 1.34 Å from the S. A 3-fold site of O is empty, 2.82 Å from the Mg and 1.17 Å from the S. The two empty sites are 2.04 Å apart. Those two atoms are 2.36 Å apart."}}, {"method": "HSE06", "charge": 1, "stable_for_fermi_levels_eV": null, "net_spin_μB": 1, "structure": "One S lies between the sites, with 1 O at 1.60 Å, 1 Mg at 2.42 Å and 2 Hf at 2.70 to 2.95 Å. One Mg lies 0.48 Å from a 7-fold site of Hf, with 6 O at 1.99 to 2.46 Å and 1 S at 2.42 Å. A 3-fold site of O is empty, 1.50 Å from the S and 2.40 Å from the Mg. Those two atoms are 2.42 Å apart. Its largest moments, in μB, are 0.60 on S and 0.12 on O.", "energy_eV": {"HSE06": 13467.267}, "of_which_Kumagai_Oba_correction_eV": -0.031}, {"method": "HSE06", "charge": 0, "stable_for_fermi_levels_eV": [2.53, 2.6], "net_spin_μB": 0, "structure": "One S lies between the sites, with 1 O at 1.68 Å, 3 Hf at 2.51 to 2.65 Å and 1 Mg at 2.66 Å. One Mg lies 0.33 Å from a 7-fold site of Hf, with 6 O at 1.96 to 2.40 Å and 1 S at 2.66 Å. A 3-fold site of O is empty, 1.28 Å from the S and 2.36 Å from the Mg. Those two atoms are 2.66 Å apart.", "energy_eV": {"HSE06": 13468.884}, "of_which_Kumagai_Oba_correction_eV": 0, "nearest_atoms": ["S 0.62 -0.94 0.20", "Mg -0.72 0.95 -1.10", "O 0.54 -0.70 -1.45", "O -1.36 2.19 -2.48", "O 1.08 1.79 -0.62", "O -1.76 2.22 0.19", "Hf 1.95 1.16 1.12", "Hf -1.29 -1.64 1.67", "O -1.78 -0.43 -2.66", "O -2.21 -0.50 0.09", "O -0.26 -0.70 3.26", "O 0.52 -2.74 2.01", "Hf 2.34 -1.97 -1.41", "O 3.14 -0.43 -0.09", "O 0.60 2.45 1.93", "O 1.12 -3.53 -0.77", "O 2.48 -0.38 2.52"], "next_state_found": {"method": "HSE06", "higher_by_eV": {"HSE06": 0.05}, "net_spin_μB": 0, "structure": "One S lies between the sites, with 1 O at 1.67 Å, 1 Mg at 2.35 Å and 3 Hf at 2.70 to 3.09 Å. One Mg lies 0.46 Å from a 7-fold site of Hf, with 6 O at 2.01 to 2.47 Å and 1 S at 2.35 Å. A 3-fold site of O is empty, 1.39 Å from the S and 2.39 Å from the Mg. Those two atoms are 2.35 Å apart."}}, {"method": "HSE06", "charge": -1, "stable_for_fermi_levels_eV": null, "net_spin_μB": 1, "structure": "One Mg lies 0.52 Å from a 7-fold site of Hf, with 4 O at 1.95 to 2.21 Å and 1 S at 2.36 Å. One S lies 0.80 Å from a 3-fold site of O, with 5 O at 2.31 to 2.90 Å, 1 Mg at 2.36 Å and 3 Hf at 2.47 to 2.88 Å. Those two atoms are 2.36 Å apart. Its largest moments, in μB, are 0.48 on S and 0.34 on O.", "energy_eV": {"HSE06": 13471.999}, "of_which_Kumagai_Oba_correction_eV": 0.223}, {"method": "HSE06", "charge": -2, "stable_for_fermi_levels_eV": [2.6, 5.69], "net_spin_μB": 0, "structure": "One Mg lies 0.50 Å from a 7-fold site of Hf, with 5 O at 1.96 to 2.40 Å and 1 S at 2.32 Å. One S lies 0.55 Å from a 3-fold site of O, with 1 Mg at 2.32 Å, 3 Hf at 2.40 to 3.11 Å and 8 O at 2.73 to 3.04 Å. Those two atoms are 2.32 Å apart.", "energy_eV": {"HSE06": 13474.074}, "of_which_Kumagai_Oba_correction_eV": 0.635, "nearest_atoms": ["Mg -0.45 1.03 0.26", "S 0.45 -1.03 -0.26", "O 1.35 1.79 0.40", "O -1.60 2.27 1.27", "O -1.13 2.08 -1.40", "O 0.20 0.20 2.25", "Hf 2.61 -2.07 -0.40", "O -2.12 -0.50 1.06", "Hf -0.02 -1.58 -2.64", "O -1.72 -0.59 -1.85", "O 1.44 -3.67 0.23", "O -1.09 -3.20 -1.45", "O 1.77 -2.63 -2.31"], "next_state_found": {"method": "HSE06", "higher_by_eV": {"HSE06": 0.24}, "net_spin_μB": 0, "structure": "One Mg lies 0.44 Å from a 7-fold site of Hf, with 5 O at 1.93 to 2.49 Å and 1 S at 2.29 Å. One S lies 0.34 Å from a 4-fold site of O, with 1 Mg at 2.29 Å, 3 Hf at 2.46 to 2.48 Å and 8 O at 2.75 to 3.06 Å. Those two atoms are 2.29 Å apart."}}, {"method": "HSE06", "charge": -3, "stable_for_fermi_levels_eV": null, "net_spin_μB": 1, "structure": "One Mg lies on a 7-fold site of Hf, with 4 O at 1.93 to 2.36 Å and 1 S at 2.38 Å. One S lies on a 4-fold site of O, with 1 Mg at 2.38 Å, 3 Hf at 2.39 to 2.47 Å and 8 O at 2.75 to 3.06 Å. Those two atoms are 2.38 Å apart. Its largest moments, in μB, are 0.25 on Hf.", "energy_eV": {"HSE06": 13480.873}, "of_which_Kumagai_Oba_correction_eV": 1.174}, {"method": "HSE06", "charge": -4, "stable_for_fermi_levels_eV": null, "net_spin_μB": 0, "structure": "One Mg lies on a 7-fold site of Hf, with 4 O at 1.93 to 2.34 Å and 1 S at 2.39 Å. One S lies on a 4-fold site of O, with 1 Mg at 2.39 Å, 3 Hf at 2.41 to 2.47 Å and 8 O at 2.74 to 3.06 Å. Those two atoms are 2.39 Å apart.", "energy_eV": {"HSE06": 13486.939}, "of_which_Kumagai_Oba_correction_eV": 1.893}], "search": {"charges_tried": [-4, -3, -2, -1, 0, 1, 2, 3, 4, 5, 6, 7, 8], "r2SCAN_relaxations_in_the_small_cell": 844, "r2SCAN_relaxations_in_the_main_cell": 89, "HSE06_relaxations": 46}, "host_crystal": {"lattice": "relaxed in r²SCAN", "primitive_cell_Å": ["5.1140 0.0000 -0.0063", "0.0000 5.1815 0.0000", "-0.8642 0.0000 5.2243"], "atoms_Å": ["Hf 0.8923 0.2168 1.5230", "Hf 3.3574 4.9648 3.6950", "Hf 3.7896 2.8075 1.0828", "Hf 0.4602 2.3740 4.1351", "O -0.1845 3.8465 2.7241", "O 4.4343 1.3350 2.4938", "O 4.0022 1.2557 5.1060", "O 0.2476 3.9258 0.1120", "O 1.6318 0.8613 3.4243", "O 2.6180 4.3202 1.7937", "O 2.1859 3.4521 4.4058", "O 2.0639 1.7294 0.8121"], "static_permittivity_in_r2SCAN_xx_yy_zz": [19.8, 18.3, 15.0], "supercells": {"small": {"atoms": 96, "nearest_image_Å": 10.6}, "main": {"atoms": 144, "nearest_image_Å": 12.4, "matrix": [[-1, 2, -1], [1, 2, 1], [2, -1, -1]], "k_point": [0.23, -0.23, -0.208]}, "large": {"atoms": 288, "nearest_image_Å": 15.9}}}, "notes_on_the_results": {"notes_with_values_in_HSE06_unless_they_name_another_method": ["Mg_Hf–S_O(+6) fits a point charge poorly, so its correction may be off by 0.3 eV, by a rough estimate.", "Mg_Hf–S_O(+4) fits a point charge poorly, so its correction may be off by 0.2 eV, by a rough estimate.", "Mg_Hf(+2) has more bonds between the host's anions than at -2, so its further holes may be held by the rearranged host as much as by the defect.", "Mg_Hf(+1) has more bonds between the host's anions than at -2, so its further holes may be held by the rearranged host as much as by the defect.", "Mg_Hf(+1) has a state in which atoms of the host have joined or left their sites to take the further holes, which isn't counted. It would lie under the less positive charges for a Fermi level below 0.79 eV. The state that is given lies 0.19 eV above it.", "Mg_Hf(+2) has a state in which atoms of the host have joined or left their sites to take the further holes, which isn't counted. It would lie under the less positive charges for a Fermi level below 0.81 eV. The state that is given lies 0.86 eV above it.", "S_O(+8) moves, in r²SCAN, by -0.21 eV in the large cell, so its energy isn't converged with the size.", "S_O(+8) has a charge correction of 6.5 eV, so its energy is less sure.", "S_O(+8) fits a point charge poorly, so its correction may be off by 0.3 eV, by a rough estimate.", "S_O(+6) has more of the host's atoms off their sites than at 0, so its further carriers may be held by the rearranged host as much as by the defect.", "S_O(+6) has a charge correction of 3.7 eV, so its energy is less sure.", "S_O(+6) fits a point charge poorly, so its correction may be off by 0.2 eV, by a rough estimate.", "S_O(+6) has a state in which atoms of the host have joined or left their sites, which isn't counted, whether the host or a guest holds the further holes. It would lie under the less positive charges for a Fermi level below 1.60 eV. The state that is given lies 1.44 eV above it.", "In HSE06 the host traps a hole by itself, 0.10 eV from the band's edge, so a further one that a defect holds no more than 0.05 eV deeper isn't counted."]}, "run_times": ["search of many r²SCAN relaxations, four at a time, in the small cell, 16 runs (96 atoms): 1,734 to 7,282 s each on 16 vCPUs (AMD EPYC, Intel Xeon).", "r²SCAN relaxation, in the main cell, 98 runs: 79 to 618 s each on 8 vCPUs (AMD EPYC, Intel Xeon).", "HSE06 band edges, in the primitive cell (12 atoms): 17 s on 32 vCPUs (AMD EPYC).", "r²SCAN band edges, in the primitive cell, 2 runs (12 atoms): 8 to 42 s each on 32 vCPUs (AMD EPYC).", "HSE06 relaxation, in the main cell, 47 runs: 7 to 27 s each on one H100.", "r²SCAN relaxation, in the large cell: 94 s on 32 vCPUs (AMD EPYC).", "r²SCAN relaxation, in the large cell, 5 runs: 7 to 9 s each on one H100.", "PBE0 relaxation, in the main cell, 6 runs: 6 to 8 s each on one H100.", "PBE0 band edges, in the primitive cell (12 atoms): 15 s on 32 vCPUs (AMD EPYC)."]}